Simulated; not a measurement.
{"formula": "C3H6N14O2", "space_group": "P-1", "property": "effective masses", "method": {"name": "r²SCAN+rVV10 without spin–orbit coupling or phonons, as the bare bands' conductivity masses, averaged over each edge's carriers at 300 K", "program": "The DFT code and BoltzTraP2 26.3.1"}, "notes": ["A carrier's mass is the harmonic mean over directions.", "The distance to the next band is the least at one k-point, among the states within 0.1 eV of the edge.", "Values are capped at 50 mₑ. A heavier mass is only rough, and the interpolation's noise can make it far too light.", "Coordinates of k are in the reciprocal axes of the conventional cell.", "The remaining notes are on the crystal's structure and ground state.", "The gap in r²SCAN+rVV10 is typically 20 to 30% too narrow, by our tests."], "caution": "Some of these results are doubtful; see the notes after them.", "structure": {"cell": {"a": 7.453, "b": 8.441, "c": 8.401, "alpha": 85.29, "beta": 87.69, "gamma": 63.61}, "sites": [["C", "2i", -0.0084, 0.277, 0.1378], ["C", "2i", 0.3739, 0.155, 0.612], ["C", "2i", 0.4315, 0.2597, 0.4987], ["H", "2i", 0.0815, 0.7859, 0.4443], ["H", "2i", 0.0831, 0.0181, 0.1071], ["H", "2i", 0.1101, 0.4084, 0.2806], ["H", "2i", 0.2517, 0.0621, 0.21], ["H", "2i", 0.3148, 0.6573, 0.1362], ["H", "2i", 0.3612, 0.756, 0.9702], ["O", "2i", 0.0342, 0.2589, 0.5326], ["O", "2i", 0.2334, 0.835, 0.4155], ["N", "2i", 0.0004, 0.4135, 0.2023], ["N", "2i", 0.1191, 0.1096, 0.1485], ["N", "2i", 0.1615, 0.4335, 0.8419], ["N", "2i", 0.1809, 0.6464, 0.9459], ["N", "2i", 0.1897, 0.0456, 0.7427], ["N", "2i", 0.1924, 0.1567, 0.6219], ["N", "2i", 0.2527, 0.736, 0.0345], ["N", "2i", 0.2728, 0.4681, 0.929], ["N", "2i", 0.323, 0.3723, 0.3798], ["N", "2i", 0.3689, 0.9743, 0.8041], ["N", "2i", 0.3836, 0.6301, 0.6288], ["N", "2i", 0.3859, 0.7423, 0.5076], ["N", "2i", 0.4394, 0.437, 0.305], ["N", "2i", 0.4855, 0.0384, 0.7271]], "relaxed_in": "r²SCAN+rVV10", "starting_structure": "a calculated one from the Materials Cloud three-dimensional crystals database, as copied in the data set Massive Atomic Diversity"}, "values": {"electron_mass_mₑ": 10, "electron_masses_by_direction_mₑ": {"at 10° from a": 4.8, "at 13° from [011]": 20, "at 18° from [01−1]": 28}, "electron_density_of_states_mass_mₑ": 10, "effective_density_of_conduction_states_at_300_K_per_cm3": 8.2e+20, "conduction_bottom_at": "zone-boundary point k = (0, 0.5, 0.5)", "distance_to_the_next_conduction_band_eV": 0.0, "hole_mass_mₑ": 8.0, "hole_masses_by_direction_mₑ": {"at 11° from a": 3.6, "at 11° from the normal to the ac plane": 12, "along c": "over 50"}, "hole_density_of_states_mass_mₑ": 7.9, "effective_density_of_valence_states_at_300_K_per_cm3": 5.6e+20, "valence_top_at": "Γ", "distance_to_the_next_valence_band_eV": 0.01}, "ground_state": {"method": "r²SCAN+rVV10", "program": "dft", "energy_above_hull_meV_per_atom": 469, "magnetic_order": "none"}, "notes_on_the_results": {"notes": ["Holes, whose edge lies at Γ: 3.63 mₑ at 11° from a, 11.5 at 11° from the normal to the ac plane and 70 along c, with a harmonic mean of 7.95. Their density-of-states mass, with all bands and valleys, is 7.95 mₑ. At the edge's own wavevector, the next band lies 0.09 eV lower. Among the states within 0.1 eV of the edge, that vertical distance falls to about 0.01 eV."], "on_the_method": {"known_error": "We have no test on bands as narrow as its electrons' and holes', whose masses depend strongly on the functional, and whose real carriers often hop as small polarons."}}, "run_times": {"this_property": ["r²SCAN+rVV10 single point with band energies, 4 runs (50 atoms, 3×3×3 k-mesh): from 27 s (bands at 61 k-points) to 83 s (bands at 307 k-points) on 16 vCPUs (Intel Xeon), summing to 3.6 min.", "BoltzTraP2, band interpolation and Boltzmann transport (50 atoms, 7 bands, 328 irreducible k-points): 4 s on 4 vCPUs (Intel Xeon).", "Together these used 58 vCPU-minutes."]}}